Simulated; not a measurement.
{"formula": "SrAg2BSe4", "space_group": "I222", "property": "optical response and colour of a metal", "method": {"name": "r²SCAN", "program": "dft", "known_error": "In our tests on 21 metals, its reflectance near 633 nm missed the measured one by 4 percentage points in the median, but by 19 to 28 in copper, TiN and AuAl₂, and in an earlier test by 38 in VN."}, "notes": ["The spectrum is that of independent particles, without local fields or spin–orbit coupling. The free electrons' damping isn't calculated, but taken as 0.1 eV. The transitions between bands are smeared by 0.1 eV, and their lifetimes, which would smooth peaks and dips, are left out.", "A reflectance is a flat surface's at normal incidence, and the colour is that of its mirror reflection in daylight. They and ε are means over polarisations. The film is free-standing and has that mean ε, and the sunlight is AM1.5G. The sphere is far smaller than the wavelength, and a value for a range is a mean over photon energy. The dip is the lowest clear local minimum from 390 to 750 nm, and its place is only rough.", "r²SCAN puts the filled d bands of Ag too high, so any transitions from them begin too low, in a true metal by some tenths of an eV.", "The lowest plasmon is taken as the first energy at which ε₁ rises through zero with an ε₂ under 2, or under 5 if that zero is sharp. The strongest peak of energy loss can lie far higher. Over 8 eV ε₁ often grazes zero, so the plasmon can be many eV wide, and another zero could have counted. Its energy hasn't been tested against measurement."], "values": {"unscreened_plasma_energy_of_free_electrons_eV": 2.23, "least_unscreened_plasma_energy_over_polarisations_eV": 2.09, "polarisation_of_plasmon_and_onset": "along b", "lowest_plasmon_eV": 15.65, "interband_onset_eV": null, "reflectance_percent": {"450 nm": 23, "550 nm": 14, "633 nm": 12, "650 nm": 13}, "permittivity_at_633_nm": {"ε1": 3.5, "ε2": 1.7}, "dip_in_reflectance": {"wavelength_nm": 630, "reflectance_percent": 12}, "interband_ε2": {"0.5 eV": 13, "0.75 eV": 14, "1 eV": 5.9, "1.25 eV": 5.1, "1.5 eV": 3.9, "2 eV": 1.5, "3 eV": 3.5, "5 eV": 6.2}, "colour_CIELAB": {"L*": 45, "a*": 3, "b*": -16, "C*": 16}, "sunlight_absorbed_by_an_opaque_piece_percent": 74, "daylight_through_a_10_nm_film_percent": 85, "width_of_hyperbolic_range_eV": 0.0, "absorption_of_a_small_sphere_in_water_um2_per_um3": {"400 to 700 nm": 4.9, "700 to 1350 nm": 13}, "mean_interband_ε2_from_800_to_2500_nm": 8.7}, "structure": {"cell": {"a": 6.808, "b": 6.873, "c": 7.667}, "sites": [["Ag", "4i", 0, 0, 0.2029], ["Sr", "2b", 0.5, 0, 0], ["B", "2d", 0, 0.5, 0], ["Se", "8k", 0.1823, 0.3235, 0.8537]], "relaxed_in": "r²SCAN", "starting_structure": "a calculated one from the Alexandria database"}, "ground_state": {"method": "r²SCAN", "program": "dft", "energy_above_hull_meV_per_atom": 6, "magnetic_order": "none"}, "notes_on_the_results": {"notes": ["The free electrons' plasma energy is 2.23 eV (2.1 along a, 2.4 along b and 2.2 along c). The plasmon is given for light polarised along b, where the crystal conducts best. That polarisation's ε₁ first rises through zero at 0.44 eV, but with an ε₂ of 15 that is too damped to count as a plasmon. The lowest zero that is sharp, or has little loss, is the plasmon at 15.65 eV.", "Up to 8 eV, the mean ε₂ of the transitions between bands has local peaks of 19 at 0.6 eV, 9.5 at 4.6 eV and 8.3 at 6.1 eV. For light polarised along b, the ε₂ of the transitions between bands is already over 1 at 0.3 eV, the lowest energy that is looked at, so no onset is given. But it falls under 1 higher up. Counting only energies below 5 eV, it stays there longest from 2.36 eV, and that stretch ends at 2.72 eV. A clear window, in which it stays under 1 just above the plasmon, is looked for only where the plasmon lies under 5 eV.", "At 633 nm, depending on the polarisation, it reflects 7% along a, 15% along b and 14% along c, a contrast of 8 points.", "Between 0.5 and 5 eV, a small sphere of it in water absorbs with its most prominent peak at 1.01 eV, where its cross-section for each volume is 14 μm² per μm³ and ε is −0.57 + 3.3i for the polarisation that absorbs most. By 5 eV that cross-section has risen further, to 35. The sphere's plasmon needs ε₁ near −3.5 and a small ε₂.", "From 6.31 eV to 7.05 eV, ε₁ is negative for one polarisation and positive for another, and that is the widest of several such stretches. But to count as hyperbolic it has to be larger in size than ε₂ in both, and no such range is 0.05 eV wide. Within that stretch it comes nearest at 6.92 eV, where ε is −0.39 + 6.5i along a, −0.74 + 6.3i along b and 0.99 + 8.4i along c."]}, "run_times": {"this_property": ["r²SCAN single point with independent-particle optics (8 atoms, 7×7×7 k-mesh, 114 bands, k·p interpolation between the k-points): 97 s on 4 vCPUs (AMD EPYC)."]}}